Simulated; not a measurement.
{"formula": "MnNi12Si3", "space_group": "P4/mmm", "property": "Bader charges", "method": {"name": "r²SCAN, with Bader's analysis of the density", "program": "our DFT code", "known_error": "In our tests on over 100 crystals, our DFT code's and VASP's mean charges of an element differed by 0.01 e in the median, and by about 0.3 e at most, in perchlorates, where our DFT code's match a calculation with all the electrons."}, "notes": ["Sites are numbered by element in the order of the structure's list, and are given only where an element's atoms differ by 0.05 e or more.", "A Bader charge is not an oxidation state: in a salt it's usually smaller, and in an alloy it also counts how the atoms share the space.", "Our own script averages the atoms' charges, and gives any maximum of the density on a bond between two like atoms of a non-metal or metalloid to those atoms.", "Electrons between the atoms, as in an electride, count as an atom's unless the density has a maximum there.", "The remaining notes are on the crystal's structure and ground state.", "r²SCAN can give a metal moments that are too large, or that the real one lacks, and can choose the wrong order."], "structure": {"cell": {"a": 3.491, "c": 13.928}, "sites": [["Mn", "1a", 0, 0, 0], ["Ni", "1c", 0.5, 0.5, 0], ["Ni", "1d", 0.5, 0.5, 0.5], ["Ni", "2h", 0.5, 0.5, 0.2542], ["Ni", "4i", 0, 0.5, 0.1303], ["Ni", "4i", 0, 0.5, 0.3763], ["Si", "1b", 0, 0, 0.5], ["Si", "2g", 0, 0, 0.251]], "relaxed_in": "r²SCAN", "starting_structure": "a calculated one from the Alexandria database"}, "values": {"mean_charges_e": {"Mn": 0.69, "Ni": -0.17, "Si": 0.44}, "charges_of_unlike_sites_e": {"Ni1": -0.23, "Ni2": -0.14, "Ni3": -0.13, "Ni4": -0.2, "Ni5": -0.15}, "mean_basin_volumes_Å3": {"Mn": 9.9, "Ni": 10.6, "Si": 10.8}}, "ground_state": {"method": "r²SCAN", "program": "our DFT code", "energy_above_hull_meV_per_atom": 14, "magnetic_order": "ferromagnetic"}, "run_times": {"this_property": ["Our DFT code, r²SCAN single point with Bader charges (16 atoms, 1,568 k-points, spin-polarised): 69 s on 16 vCPUs (AMD EPYC)."]}}